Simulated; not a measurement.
{"formula": "Ca4P2Se", "space_group": "Fd-3m", "property": "Bader charges", "method": {"name": "r²SCAN+rVV10, with Bader's analysis of the density", "program": "our DFT code", "known_error": "In our tests on over 100 crystals, our DFT code's and VASP's mean charges of an element differed by 0.01 e in the median, and by about 0.3 e at most, in perchlorates, where our DFT code's match a calculation with all the electrons."}, "notes": ["A Bader charge is not an oxidation state: in a salt it's usually smaller, and in an alloy it also counts how the atoms share the space.", "Our own script averages the atoms' charges, and gives any maximum of the density on a bond between two like atoms of a non-metal or metalloid to those atoms.", "The remaining notes are on the crystal's structure and ground state.", "The gap in r²SCAN+rVV10 is typically 20 to 30% too narrow, by our tests."], "structure": {"origin_choice": 2, "cell": {"a": 12.003}, "sites": [["Ca", "32e", 0.2355, 0.2355, 0.2355], ["P", "16c", 0, 0, 0], ["Se", "8b", 0.375, 0.375, 0.375]], "relaxed_in": "r²SCAN+rVV10", "starting_structure": "a calculated one from the Alexandria database"}, "values": {"mean_charges_e": {"Ca": 1.45, "P": -2.11, "Se": -1.57}, "mean_basin_volumes_Å3": {"Ca": 16.3, "P": 46.3, "Se": 58.4}}, "ground_state": {"method": "r²SCAN+rVV10", "program": "our DFT code", "energy_above_hull_meV_per_atom": 96, "magnetic_order": "none"}, "run_times": {"this_property": ["Our DFT code, r²SCAN+rVV10 single point with Bader charges (14 atoms, 5×5×5 k-mesh): 25 s on 4 vCPUs (AMD EPYC)."]}}